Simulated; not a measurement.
{"step": "PtCl2(CO)2* → PtCl(CO)2* + Cl*", "covered_by": "I*, 9 in the cell, or 5.7 a nm²", "face": "PtSi(011)", "about": "Part of a network of reactions for the thermal atomic layer deposition of PtSi on itself. The slab was cut from the crystal at rev-vdW-DF2's lattice (a = 5.657, b = 3.626, c = 5.967 Å), and is 8.2 Å thick, with its lowest 50% of atoms held and Si outermost. In rev-vdW-DF2 it had the lowest surface energy of 37 endings of 9 low-index faces that aren't polar, each in its smallest cell, at chemical potentials midway between those of the film's equilibria with its two neighbouring solids. In rev-vdW-DF2's tests of this slab with Cl, CO and an adatom, a finer k-mesh than the energies' moved an energy of adsorption by up to 0.02 eV (1.4%), and more held layers by 0.11 eV (9.7%), where the percentages are of those energies' mean size.", "method": "Plane-wave PAW DFT in our DFT code. rev-vdW-DF2 made the structures and vibrations, from starts that learned potentials proposed, and r²SCAN+rVV10, optB88-vdW and RPBE are single points on those structures. optB88-vdW is close kin to rev-vdW-DF2, so their agreement shows little. RPBE has no dispersion, so it binds large fragments too weakly, to the slab and to each other. A star marks what is adsorbed. Energies are electronic, with no zero-point energy unless they say so. PET-MAD ran with D3 dispersion. The slab is Pt48Si48, with its lowest 48 atoms held, in a cell of 1.58 nm² by 27.5 Å, with a dipole correction. Its k-mesh is 2×2 shifted for structures and 2×2 shifted for energies, which are extrapolated from a Gaussian smearing of 0.2 eV. Each energy had a search for lower electronic states. rev-vdW-DF2's also tested for a magnet, and the other methods have spin only where it found one. In a bond or a structure the slab's atoms are marked (s) and the layer's (l), and z is from the slab's highest atom under the layer alone. Atoms count as bonded within 1.22 times the sum of their covalent radii plus 0.1 Å, and hollows of different stacking aren't told apart. Wavenumbers are with the slab held still, so by the reduced mass the stretch of a bond to one of its atoms is too low, by up to about half where that atom is much the lighter. The layer is held still too, so the stretch of a heavy atom's bond to one of its light atoms can be several times too low. The layer's copies are spectators, and whatever the equation names is added to them. Every structure has that same count, which stay whole on the slab but are arranged anew, and its energy is taken against the layer alone, as its own search arranged it, which needn't be the lowest way. What is added can squeeze the spectators into the rest of a small cell, which can cost more than on a wide face at this coverage. Only a metal atom that is added, bare or in a complex, may bond to spectators, and not if one of its ligands is their like. Any other bond to one counts as another species, and so as another step. Whether such a layer would form, or last at a process's temperature, isn't tested here. Each reactant and product is at its lowest found, in a cell of its own with the whole layer. But PtCl2(CO)2* was sought by landing the free molecule, so a lower form may lie behind a barrier. A path may pass through such a form, and the values still count from the given one.", "the_layer_alone_in_rev-vdW-DF2": {"copies_by_their_bonds": {"I to 1 Si": 8, "I to 2 Pt and 1 Si": 1}, "it_rebuilds_the_face": "It moves atoms of the slab by up to about 0.9 Å."}, "search": "The learned potential PET-MAD began 18 scans and 40 guesses with the bonds half made, tried tops in 112 further arrangements of the spectators, and refined the lowest. Another search began from a low pose of PtCl2(CO)2* that DFT had relaxed. DFT tried only the lowest few paths, and a lower one may exist. Moves between sites, of the spectators too, are taken to be faster than the step.", "known_errors": ["Against 15 barriers of small molecules on Ru, Rh, Ir and NiAl, derived from measurements (three are those of functionals that match molecular beams, one of them RPBE), the mean absolute error was 0.41 eV (46% of the mean size) in rev-vdW-DF2, 0.50 (55%) in r²SCAN+rVV10, 0.35 (39%) in optB88-vdW and 0.16 (18%) in RPBE. On average rev-vdW-DF2 put the 7 from the gas 0.56 eV (77%) too low, the 5 splittings on the surface 0.29 eV (31%) too low and the 3 recombinations 0.28 eV (22%) too high. In rev-vdW-DF2, 29 differences between them of over 0.2 eV (0.87 on average) were 58% off, and 86% had the right sign. So rev-vdW-DF2 missed our pass mark (0.2 eV and 25%, with differences under 50% off and 85% right in sign). RPBE met it. Trends between faces are barely tested. No measured case had a halogen, a precursor or a large ligand, or was on Mo or a silicide.", "In all 26 whole reactions that were checked against tabulated enthalpies (of metal halides, carbonyls and RuO₄), all four methods put the way from the gaseous precursor to the film too far uphill, by a mean 1.6 to 1.9 eV a molecule (47% to 57% of the mean size). Their spread doesn't show this error, and how it's shared among the steps is unknown.", "That check is of clean faces. Among spectators only two values were checked, water's binding among O on Ru and CO's barrier to burning among O on Rh (with 0.44 of a layer, against the measured 0.5), and the mean absolute error was 0.18 eV (20% of the mean size) in rev-vdW-DF2, 0.33 (37%) in r²SCAN+rVV10, 0.18 (21%) in optB88-vdW and 0.27 (30%) in RPBE. These are too few for a pass.", "A lower arrangement may exist. A fragment that is no step's reactant has seldom had such a start.", "Of 161 random states and tops on covered faces, a search twice as long from another seed found one lower by over 0.1 eV for 29 (18%), by 1.12 eV at most, and only a higher one for 25. It found one for 1 of the 2 that had none.", "In 14 random cases with no spin in the narrower cells, VASP's r²SCAN+rVV10 gave the saddles' heights over their two ends within 0.008 eV of this program's on average (1.0% of their mean size), and 0.04 eV at worst."], "outcome": "On the lowest proposed path DFT found no saddle, and its start relaxed straight to the products. The top is no stationary point: DFT relaxed it with its reacting coordinates held where PET-MAD's path was highest, and with springs on any other bond within the adsorbate that was about to part. Its distances from the slab were held too, as a first relaxation slid away from that point or was otherwise unsound.", "top_above_the_reactants_eV": {"covered": {"rev-vdW-DF2": 0.72, "r²SCAN+rVV10": 0.73, "optB88-vdW": 0.81, "RPBE": 1.94, "range": "1.22 eV, 116% of their mean size (0.09 eV without RPBE)"}}, "top_above_the_free_molecule_eV": {"covered": {"rev-vdW-DF2": 0.18, "r²SCAN+rVV10": 0.08, "optB88-vdW": 0.1, "RPBE": 2.14, "range": "2.06 eV, 330% of their mean size (0.10 eV without RPBE)", "signs": "agree"}}, "rates": {"about": "By transition-state theory, at kT/h over the highest in free energy of the top and the two sides, with no tunnelling, diffusion or count of equivalent paths. Where two fragments meet, a constant is per site, and is to be multiplied by both coverages. The adsorbate's atoms vibrate harmonically on a rigid slab, with imaginary modes and those under 50 cm⁻¹ raised to that, which understates the entropy of what is loosely bound. They leave out the layer's own vibrations and the entropy of its arrangements. The products apart have no energy here, so no rise to them is counted.", "°C": [200, 300, 400], "forward": {"rev-vdW-DF2_zero_point_change_to_the_top_eV": -0.03, "rev-vdW-DF2_prefactor_over_the_top_at_300_°C_per_s": "1.2e+12", "log10_rate_constant_per_s": {"rev-vdW-DF2": [4.7, 6.0, 7.0], "r²SCAN+rVV10": [4.6, 5.9, 6.9], "optB88-vdW": [3.8, 5.3, 6.3], "RPBE": [-8.2, -4.7, -2.1], "range": [12.9, 10.7, 9.1], "range_without_RPBE": [0.9, 0.7, 0.7]}}, "from_the_gas": {"about": "Of an ideal gas that is trapped at every collision, and then either leaves or takes this step, on 15 sites a nm². It assumes a free way to where the path begins, which may be a ready hole in the layer, so the real chance may be orders of magnitude lower.", "collisions_per_site_and_s_at_10_Pa": [4500.0, 4100.0, 3800.0], "log10_chance_per_collision_if_the_way_in_is_free": {"rev-vdW-DF2": [-7.2, -6.7, -6.3], "r²SCAN+rVV10": [-6.0, -5.7, -5.5], "optB88-vdW": [-6.3, -6.0, -5.7], "RPBE": [-28.0, -23.9, -20.9], "range": [22.0, 18.2, 15.4], "range_without_RPBE": [1.2, 1.0, 0.8]}}}, "in_rev-vdW-DF2": {"apart": {"PtCl2(CO)2*": "it lies clear of the slab"}, "along_the_path": {"top": {"eV_against_the_top_on_the_structures_mesh": 0.0, "parting_Pt1–Cl6_Å": 3.08, "bonded": "Cl to 1 Si; Pt to a spectator's I"}, "after": {"eV_against_the_top_on_the_structures_mesh": -0.19, "parting_Pt1–Cl6_Å": 4.17, "bonded": "Cl to 1 Si; Pt to a spectator's I"}}, "at_the_top": {"bonds_to_the_slab_Å": {"Cl6–Si(s)": [2.09]}, "own_bonds_Å": {"Pt1–C2": 1.91, "C2–O3": 1.14, "Pt1–C4": 1.88, "C4–O5": 1.15, "Pt1–Cl7": 2.36}, "bader_charge_e": -0.69, "bader_charges_e": {"Pt1": 0.51, "C2": 1.09, "O3": -1.07, "C4": 1.05, "O5": -1.07, "Cl6": -0.73, "Cl7": -0.46}, "work_function_eV": {"the_layer_alone": 4.97, "with_it": 4.58}, "wavenumbers_cm-1": "18 27 39 54 60 70 90 98 120 127 153 258 307 319 361 416 423 454 488 2045 2080", "to_the_nearest_spectators_Å": ["Pt1–I(l) 2.69", "Cl7–I(l) 3.61", "Cl7–I(l) 3.70"], "structure_Å": "Pt1 0.00 0.00 3.16; C2 0.49 1.53 4.19; O3 0.81 2.41 4.85; C4 0.02 -1.31 4.51; O5 0.11 -2.05 5.38; Cl6 2.65 -0.51 1.67; Cl7 -0.14 1.45 1.30; Si(s) 2.31 -0.49 -0.39; I(l) -0.62 -2.04 1.52; I(l) 3.02 3.16 1.10; I(l) 0.05 5.07 2.06"}}, "notes": ["On the clean face's lowest proposed path DFT found no saddle, as it only falls towards the products, so there is no top to compare.", "PtCl2(CO)2* is bound differently on the clean face (Pt to 1 Pt and 1 Si; C to 1 Si; Cl to 1 Pt (×2)), so the two faces' values are of unlike states.", "In RPBE the reactant lies above the free molecule at this structure, so barriers and rates from that state mean little there."], "doubts": ["The barrier to getting through the layer from the gas has no estimate here, and may be what limits this step.", "Some of these results are doubtful; see the notes after them."], "notes_on_the_results": {"doubts": ["PtCl2(CO)2*, with the layer, moves an atom of the slab by about 0.84 Å, so it doesn't simply lie on the face as that was cut.", "On PET-MAD 19 of 112 starts of PtCl2(CO)2* broke up, so it may split where it reaches the slab, as most of those starts put it in a ready hole in the layer. Its state is only the lowest that stayed whole.", "PtCl2(CO)2* on the clean face has a pose 0.34 eV lower in rev-vdW-DF2 that counts as broken, though its Pt–Cl distance is only 2.81 Å, so its energy depends on where a bond is taken to end.", "In rev-vdW-DF2 4 of 5 starts of PtCl2(CO)2* on the clean face didn't stay as they were. The lowest of those became Pt(CO)2* + 2 Cl*, 2.18 eV below the given state, which may be short-lived.", "On PET-MAD 97 of 112 starts of PtCl2(CO)2* on the clean face broke up, so it may split as it lands. Its state is only the lowest that stayed whole."]}, "run_times": ["a search for a fragment's layers with the learned potential PET-MAD (116 atoms): 3,617 s on 16 vCPUs (AMD EPYC).", "anneals by molecular dynamics, and relaxations with a learned potential, and not DFT (105 atoms): 71 s on one shared H100.", "relaxations with a learned potential, and not DFT (105 atoms): 2 s on one shared H100.", "rev-vdW-DF2 relaxation of a slab in our DFT code, 5 runs (105 atoms): 130 to 401 s each on 16 vCPUs (AMD EPYC, Intel Xeon).", "rev-vdW-DF2 single point on a slab in our DFT code, with a search for lower electronic states, 4 runs (105 to 112 atoms): 48 to 520 s each on 16 vCPUs (AMD EPYC, Intel Xeon).", "a search for a fragment's poses with the learned potential PET-MAD (103 atoms): 3,797 s on 16 vCPUs (Intel Xeon).", "a search for a step's saddles with the learned potential PET-MAD, 3 runs (103 to 112 atoms): 2,162 to 2,332 s each on 16 vCPUs (AMD EPYC, Intel Xeon).", "a search for a fragment's poses among spectators with the learned potential PET-MAD (112 atoms): 1,937 s on 16 vCPUs (AMD EPYC).", "rev-vdW-DF2 search for a saddle and its ends in our DFT code, with the learned potential PET-MAD choosing the steps, 3 runs (112 atoms): 6,870 to 10,746 s each on 16 vCPUs (AMD EPYC, Intel Xeon).", "r²SCAN+rVV10 single point on a slab in our DFT code, with a search for lower electronic states, 2 runs (105 to 112 atoms): 158 to 269 s each on 16 vCPUs (AMD EPYC, Intel Xeon).", "optB88-vdW single point on a slab in our DFT code, with a search for lower electronic states, 2 runs (105 to 112 atoms): 52 to 112 s each on 16 vCPUs (AMD EPYC, Intel Xeon).", "RPBE single point on a slab in our DFT code, with a search for lower electronic states, 2 runs (105 to 112 atoms): 36 to 65 s each on 16 vCPUs (AMD EPYC, Intel Xeon).", "rev-vdW-DF2 relaxation of a held top in our DFT code, with the learned potential PET-MAD choosing the steps (112 atoms): 324 s on 16 vCPUs (Intel Xeon).", "rev-vdW-DF2 force constants of an adsorbate by finite differences in our DFT code, 2 runs (112 atoms): 570 to 1,412 s each on 16 vCPUs (Intel Xeon)."]}